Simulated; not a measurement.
{"series": "Ions by the loss of Cp from CoCp(CO)L (L neutral), in the gas", "what_changes": "the ligand L", "about": "These values are gathered from the members' own records, and the series may have further members that aren't given here. A pair of members is compared in the methods that have both. The methods disagree on it if two put it in opposite orders, each by more than any stated margin, and it's otherwise too close to tell if one is within that margin. Signs are counted likewise. A percentage is null where the mean size is within the margin. Agreement between methods doesn't show that they're right.", "quantities": [{"quantity": "the threshold at 0 K of dissociative attachment, with the electron on what is lost, in eV"}, {"quantity": "the threshold at 0 K of dissociative ionisation, in eV", "methods_and_checks": ["A threshold is the least energy that an electron has to bring for the parts at rest, with no barrier or resonance calculated, and a negative one means that the step gives out energy. Single points in PySCF, in a triple-zeta basis with diffuse functions (quadruple zeta for CCSD(T)), on ωB97X-D3(BJ) structures, with a shared spin–orbit shift and, unless the value is vertical, zero-point energy. A member may never have been made. Each ion has the lowest form that any start reached. Other isomers weren't searched for, and may lie lower. The check that follows covers only the members that are marked as within it. On 16 measured thresholds of dissociative ionisation (of halomethanes, three hydrides and three carbonyls), ωB97M-V is off by a mean of 0.25 eV (2.1%), which passes the limit of 3% that was set beforehand, as do its trends."], "members": [{"member": "e⁻ + CoCp(C2Me2)(CO) → Co(C2Me2)(CO)⁺ + Cp + 2 e⁻ (L = C2Me2, 2-butyne)", "ωB97M-V": 8.87, "PBE0-D3(BJ)": 8.97, "r²SCAN-D4": 9.72, "B2GP-PLYP-D3(BJ)": 10.17}, {"member": "e⁻ + CoCp(CO)(N2) → Co(CO)(N2)⁺ + Cp + 2 e⁻ (L = N2, dinitrogen)", "note": "The triplet of CoCp(CO)(N2) lies too close to its singlet to be sure of its spin.", "ωB97M-V": 9.43, "PBE0-D3(BJ)": 9.67, "r²SCAN-D4": 10.54, "B2GP-PLYP-D3(BJ)": 10.63}, {"member": "e⁻ + CoCp(CO)(CNMe) → Co(CO)(CNMe)⁺ + Cp + 2 e⁻ (L = CNMe, methyl isocyanide)", "ωB97M-V": 8.78, "PBE0-D3(BJ)": 8.96, "r²SCAN-D4": 9.77, "B2GP-PLYP-D3(BJ)": 10.18}, {"member": "e⁻ + CoCp(CO)(PH3) → Co(CO)(PH3)⁺ + Cp + 2 e⁻ (L = PH3, phosphine)", "ωB97M-V": 9.12, "PBE0-D3(BJ)": 9.25, "r²SCAN-D4": 10.06, "B2GP-PLYP-D3(BJ)": 10.57}, {"member": "e⁻ + CoCp(CO)(NH3) → Co(CO)(NH3)⁺ + Cp + 2 e⁻ (L = NH3, ammine)", "note": "The methods disagree on the spin of CoCp(CO)(NH3): the singlet is lower in r²SCAN-D4 and B2GP-PLYP-D3(BJ), by up to 1.28 eV. The relaxed CoCp(CO)(NH3) is taken as the triplet in every method. In the reference determinant of B2GP-PLYP-D3(BJ), CoCp(CO)(NH3) is a mixture of spins (⟨S²⟩ is 2.51, against 2.00 for a pure triplet), which makes B2GP-PLYP-D3(BJ) less sure.", "ωB97M-V": 8.58, "PBE0-D3(BJ)": 8.64, "r²SCAN-D4": 8.96, "B2GP-PLYP-D3(BJ)": 8.05}, {"member": "e⁻ + CoCp(CO)(NMe3) → Co(CO)(NMe3)⁺ + Cp + 2 e⁻ (L = NMe3, trimethylamine)", "note": "The methods disagree on the spin of CoCp(CO)(NMe3): the singlet is lower in r²SCAN-D4 and B2GP-PLYP-D3(BJ), by up to 1.24 eV. The relaxed CoCp(CO)(NMe3) is taken as the triplet in every method. The double hybrid lies 0.63 eV outside the other functionals' range for this value. Either side may be wrong, as where one determinant describes a species badly. Its own record has more doubts.", "ωB97M-V": 8.45, "PBE0-D3(BJ)": 8.44, "r²SCAN-D4": 8.73, "B2GP-PLYP-D3(BJ)": 7.81}, {"member": "e⁻ + CoCp(CO)(py) → Co(CO)(py)⁺ + Cp + 2 e⁻ (L = py, pyridine)", "note": "The methods disagree on the spin of CoCp(CO)(py): the singlet is lower in r²SCAN-D4 and B2GP-PLYP-D3(BJ), by up to 1.44 eV. The relaxed CoCp(CO)(py) is taken as the triplet in every method. The double hybrid lies 0.65 eV outside the other functionals' range for this value. Either side may be wrong, as where one determinant describes a species badly. Its own record has more doubts.", "ωB97M-V": 8.28, "PBE0-D3(BJ)": 8.28, "r²SCAN-D4": 8.57, "B2GP-PLYP-D3(BJ)": 7.63}, {"member": "e⁻ + CoCp(CO)(NCMe) → Co(CO)(NCMe)⁺ + Cp + 2 e⁻ (L = NCMe, acetonitrile)", "note": "The triplet of CoCp(CO)(NCMe) lies too close to its singlet to be sure of its spin.", "ωB97M-V": 8.18, "PBE0-D3(BJ)": 8.29, "r²SCAN-D4": 9.01, "B2GP-PLYP-D3(BJ)": 9.19}, {"member": "e⁻ + CoCp(CO)(OH2) → Co(CO)(OH2)⁺ + Cp + 2 e⁻ (L = OH2, aqua)", "note": "The methods disagree on the spin of CoCp(CO)(OH2): the singlet is lower in B2GP-PLYP-D3(BJ), by up to 0.37 eV. The relaxed CoCp(CO)(OH2) is taken as the triplet in every method. In the reference determinant of B2GP-PLYP-D3(BJ), CoCp(CO)(OH2) is a mixture of spins (⟨S²⟩ is 2.46, against 2.00 for a pure triplet), which makes B2GP-PLYP-D3(BJ) less sure.", "ωB97M-V": 8.94, "PBE0-D3(BJ)": 9.02, "r²SCAN-D4": 9.37, "B2GP-PLYP-D3(BJ)": 8.5}, {"member": "e⁻ + CoCp(CO)(thf) → Co(CO)(thf)⁺ + Cp + 2 e⁻ (L = thf, tetrahydrofuran)", "note": "The methods disagree on the spin of CoCp(CO)(thf): the singlet is lower in B2GP-PLYP-D3(BJ), by up to 0.58 eV. The relaxed CoCp(CO)(thf) is taken as the triplet in every method. The double hybrid lies 0.61 eV outside the other functionals' range for this value. Either side may be wrong, as where one determinant describes a species badly. Its own record has more doubts.", "ωB97M-V": 8.54, "PBE0-D3(BJ)": 8.57, "r²SCAN-D4": 8.86, "B2GP-PLYP-D3(BJ)": 7.93}, {"member": "e⁻ + CoCp(CO)(SMe2) → Co(CO)(SMe2)⁺ + Cp + 2 e⁻ (L = SMe2, dimethyl sulfide)", "note": "The triplet of CoCp(CO)(SMe2) lies too close to its singlet to be sure of its spin.", "ωB97M-V": 8.68, "PBE0-D3(BJ)": 8.74, "r²SCAN-D4": 9.52, "B2GP-PLYP-D3(BJ)": 9.85}], "agreement": {"margin": 0.05, "all methods": {"on_each_member's_sign": {"agree": 11, "disagree": 0}, "on_each_pair's_order": {"agree": 45, "disagree": 8, "too_close_to_tell": 2}}, "PBE0-D3(BJ) against ωB97M-V": {"on_each_member's_sign": {"agree": 11, "disagree": 0}, "on_each_pair's_order": {"agree": 51, "disagree": 0, "too_close_to_tell": 4}, "mean_difference": 0.0891, "mean_absolute_difference_as_percent_of_the_mean_size": 1.0, "mean_absolute_difference_in_changes_between_members_as_percent_of_their_mean_size": 20.2}, "r²SCAN-D4 against ωB97M-V": {"on_each_member's_sign": {"agree": 11, "disagree": 0}, "on_each_pair's_order": {"agree": 46, "disagree": 6, "too_close_to_tell": 3}, "mean_difference": 0.66, "mean_absolute_difference_as_percent_of_the_mean_size": 7.6, "mean_absolute_difference_in_changes_between_members_as_percent_of_their_mean_size": 85.1}, "B2GP-PLYP-D3(BJ) against ωB97M-V": {"on_each_member's_sign": {"agree": 11, "disagree": 0}, "on_each_pair's_order": {"agree": 45, "disagree": 8, "too_close_to_tell": 2}, "mean_difference": 0.424, "mean_absolute_difference_as_percent_of_the_mean_size": 10.9, "mean_absolute_difference_in_changes_between_members_as_percent_of_their_mean_size": 246.7}}}, {"quantity": "the threshold at 0 K of dissociative attachment, with the electron on what remains, in eV"}]}